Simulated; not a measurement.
{"material": "amorphous Si₇₂Al₂₈ oxynitride with 51% N", "nominal_atomic_percent": {"Al": 11.28, "N": 30.45, "O": 29.26, "Si": 29.01}, "how_its_cells_were_made": "The learned potential PET-MAD-S 1.6 cooled 6 melts of about 101 atoms (starting temperature 3700 to 4100 K) at 82 to 89 K/ps, with its pressure corrected to DFT's, to 45% of their starting temperature, and then to 300 K in a few ps. VASP, in r²SCAN+rVV10 without spin, then relaxed each glass's atoms and volume at 0 K. Springs kept the hot anions from pairing. So fast a quench leaves more disorder than a real glass has, and the composition may really crystallise or unmix.", "cell": "Number 5 of 6. One cell's values scatter about the glass's.", "atoms_in_the_cell": {"Al": 11, "N": 31, "O": 30, "Si": 30}, "structure": {"method": "A learned potential's quench, last relaxed in r²SCAN+rVV10 by our DFT code.", "cubic_cell_side_angstrom": 10.683, "positions_angstrom": {"Al": [[9.73, 3.22, 0.25], [6.46, 9.88, 10.56], [2.52, 1.67, 1.98], [1.12, 9.94, 1.7], [5.35, 9.88, 5.67], [8.48, 5.38, 0.76], [5.78, 4.96, 2.26], [7.14, 4.74, 4.88], [2.68, 5.76, 7.01], [9.05, 8.36, 0.45], [4.25, 1.62, 7.13]], "N": [[7.84, 6.02, 5.88], [2.63, 5.28, 8.73], [9.14, 4.0, 1.77], [4.55, 8.97, 7.28], [2.93, 4.9, 0.43], [1.85, 0.31, 3.34], [2.55, 7.72, 10.31], [0.14, 1.02, 8.64], [2.11, 3.39, 2.69], [0.34, 4.13, 4.87], [4.6, 6.11, 6.47], [6.81, 0.73, 0.82], [0.61, 10.53, 6.11], [9.39, 8.18, 6.37], [7.24, 8.25, 10.67], [6.48, 8.4, 5.63], [2.92, 9.45, 1.77], [0.19, 9.53, 10.65], [0.23, 8.63, 2.63], [8.77, 9.69, 1.75], [4.14, 1.75, 1.04], [8.68, 0.19, 6.95], [0.94, 6.31, 6.76], [6.44, 3.24, 2.26], [8.28, 3.45, 4.43], [4.7, 9.44, 10.24], [6.73, 4.49, 7.9], [7.84, 1.93, 8.45], [2.7, 4.99, 5.09], [5.79, 0.81, 6.49], [5.72, 2.9, 10.12]], "O": [[4.35, 10.1, 4.27], [2.18, 2.15, 5.11], [4.39, 0.89, 8.84], [1.89, 6.3, 2.39], [1.93, 9.73, 8.6], [4.82, 7.56, 1.34], [4.28, 3.33, 7.46], [9.27, 10.01, 4.44], [0.27, 6.71, 4.26], [4.94, 6.44, 9.83], [1.28, 0.97, 0.78], [6.7, 5.81, 1.0], [9.49, 1.34, 0.28], [2.75, 2.65, 9.55], [9.17, 6.06, 8.14], [8.44, 7.73, 3.75], [5.45, 4.06, 5.37], [6.03, 5.76, 3.86], [9.49, 6.72, 0.58], [0.51, 3.73, 10.17], [10.42, 1.72, 4.4], [6.68, 7.14, 8.0], [8.52, 1.53, 2.71], [2.48, 8.25, 4.11], [2.67, 0.98, 7.11], [8.31, 4.03, 10.03], [6.53, 10.23, 8.72], [9.78, 2.77, 6.74], [0.17, 7.83, 8.73], [4.1, 5.07, 2.92]], "Si": [[10.26, 7.09, 7.44], [9.38, 1.56, 7.74], [1.38, 0.23, 7.61], [3.05, 9.68, 3.45], [9.77, 3.03, 5.12], [9.35, 8.98, 3.17], [5.58, 7.66, 6.9], [8.01, 7.64, 5.34], [3.31, 6.19, 9.99], [1.87, 3.54, 4.37], [7.11, 0.61, 7.54], [1.26, 8.62, 9.6], [0.86, 5.64, 5.26], [0.16, 0.55, 10.3], [9.67, 9.85, 6.0], [8.34, 0.57, 1.47], [1.26, 7.51, 3.28], [6.0, 7.16, 0.23], [7.1, 3.31, 9.15], [5.27, 4.48, 7.02], [8.12, 3.1, 2.76], [2.62, 4.9, 2.07], [4.82, 9.92, 8.65], [2.05, 4.09, 9.84], [4.46, 5.33, 4.65], [4.19, 2.09, 10.03], [5.84, 2.14, 1.08], [7.68, 5.91, 7.55], [3.72, 8.6, 0.61], [1.1, 0.91, 4.77]]}}, "density": {"method": "The volume that VASP's r²SCAN+rVV10 gave after the learned potential's quench.", "known_error": "It was 4% from the measured density (root mean square) in 45 oxide glasses and dense films.", "g_per_cm3": 2.8}, "thermal_conductivity": {"method": "Calculated by the harmonic theory of Allen and Feldman, in r²SCAN+rVV10 without spin, by our plane-wave PAW DFT code. That relaxed the cell's atoms again at its volume, to 0.003 eV/Å, and found its force constants by perturbation theory, at 500 eV and Γ. They were interpolated to 4×4×4 wavevectors, with the long-ranged forces of the Born charges. A mode's diffusivity sums its couplings to the others by the heat flux, and we gave that sum's delta function a Gaussian's standard deviation of 1.6 meV, which is four spacings of the lower half of the modes. The modes have Bose–Einstein statistics, and the structure is frozen at every temperature. Anharmonicity, the long free paths of sound waves, any electrons' heat and a film's interfaces are left out.", "known_error": "It usually reads low, and it failed its check on films. For about 55 bulk oxide glasses at room temperature, it gave a median 0.8 of the measured value, and 0.65 to 1.1 for eight in ten. About a quarter of those were measured as diffusivities, which we multiplied by our own heat capacities. For 19 oxide and nitride films the median was 0.8 too, but that range was 0.5 to 1.6, and it predicted the changes between one laboratory's films no better than assuming none. In–Zn and In–Ga–Zn oxides read 0.45 to 0.75, and no oxide of Hf or Zr could be checked. Other temperatures are nearly unchecked, and the cold values can be much lower still, as Si₃N₄'s was at 100 K.", "cautions": ["Some of these results are doubtful; see the notes after them."], "at_300_k_w_per_m_k": 1.15, "along_x_y_and_z_at_300_k_w_per_m_k": [1.19, 1.18, 1.08], "by_temperature_w_per_m_k": {"100 K": 0.458, "150 K": 0.712, "200 K": 0.903, "250 K": 1.05, "300 K": 1.15, "400 K": 1.3, "500 K": 1.39, "600 K": 1.44}, "notes_on_the_results": {"cautions": ["In this cell, halving or doubling the Gaussian changes the value at 100 K by 11%."]}}, "dielectric_response": {"method": "Perturbation theory in r²SCAN+rVV10 by our DFT code, on a shifted 2×2×2 mesh, with the ions' part from the harmonic modes at Γ. One soft mode can dominate that part in a cell.", "known_error": "These weren't themselves checked against measurements. In 356 oxide cells both constants were a median 2% above those of a method in VASP, whose static constant erred by about 25% against measured oxides. That one was 1.6 to 1.8 times too high for five of nine films with much La or Zr, and only 0.4 to 0.6 of the four highest measured constants, those of Nb₂O₅, SrTa₂O₆, LaLuO₃ and a bismuth borate.", "electronic_dielectric_constant": 3.18, "static_dielectric_constant": 6.57, "mean_born_charges_e": {"Al": 2.73, "N": -2.22, "O": -1.88, "Si": 3.18}}, "run_times": ["r²SCAN+rVV10 relaxation, perturbation theory with a field and Allen–Feldman sums in our DFT code (102 atoms): 468 s on 16 vCPUs (AMD EPYC)."]}